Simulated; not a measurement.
{"formula": "NbSbO4", "space_group": "Pna2_1", "property": "band gap", "method": {"name": "HSE06, without phonons or spin–orbit coupling, but for the values that name the coupling", "program": "dft", "known_error": "In our tests on 25 oxides of early transition metals to which it gave 2 to 4 eV, HSE06 missed the measured gap, mostly an edge of absorption, by 0.4 eV on average, and was usually too wide."}, "notes": ["The change that spin–orbit coupling makes to the gap is from HSE06 made self-consistent with it.", "Coordinates of k are in the reciprocal axes of the conventional cell."], "values": {"band_gap_eV": 3.73, "gap_type": "indirect", "valence_top_at": "Γ", "conduction_bottom_at": "zone-boundary point k = (0, 0.5, 0.5)", "least_direct_gap_eV": 3.82, "least_direct_gap_at": "Γ", "band_gap_with_spin_orbit_eV": 3.71, "least_direct_gap_with_spin_orbit_eV": 3.81}, "measured": ["Measured: band gap 3.12 eV (powder).", "Measured: band gap 3.1 eV (powder).", "Measured: band gap 3.1 eV (powder, diffuse reflectance)."], "structure": {"cell": {"a": 5.567, "b": 4.93, "c": 11.915}, "sites": [["Nb", "4a", 0.1066, 0.014, 0], ["Sb", "4a", 0.0405, 0.4521, 0.253], ["O", "4a", 0.0768, 0.7025, 0.4361], ["O", "4a", 0.138, 0.2188, 0.5373], ["O", "4a", 0.1474, 0.8343, 0.8359], ["O", "4a", 0.1729, 0.1667, 0.1462]], "relaxed_in": "r²SCAN", "starting_structure": "a measured one from the Crystallography Open Database"}, "ground_state": {"method": "r²SCAN", "program": "dft", "energy_above_hull_meV_per_atom": 0, "band_gap_eV": 2.99, "band_gap_with_spin_orbit_eV": 2.97, "magnetic_order": "none"}, "run_times": {"this_property": ["HSE06 single point, 2 runs (24 atoms): 23 s (18 k-points) and 30 s (24 k-points) on 16 vCPUs (AMD EPYC).", "HSE06 single point with band energies (24 atoms, 24 k-points, bands at 1 k-point): 43 s on 16 vCPUs (AMD EPYC).", "HSE06+SOC single point (24 atoms, 18 k-points): 3.0 min on 16 vCPUs (AMD EPYC).", "Together these used 73 vCPU-minutes."]}}